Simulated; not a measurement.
{"material": "amorphous SiO₂/largely crystalline HfO₂ with an oxide layer of 50% Nb and 50% W", "family": "dipole layers between amorphous silica and largely crystalline hafnia", "design": {"dopant": "W", "codopant": "Nb", "share": 50}, "added_cations_1e14_per_cm2": {"Nb": 3.63, "W": 3.63}, "method": "Learned potentials made this structure. NEP89 quenched the two films, and PET-MAD relaxed them, and then, with every mass set to 25 u, melted the middle of the stack at 5000 K, held it at 3200 K for 4.5 ps, cooled it to 1400 K in 9 ps and then to 100 K, and relaxed it. r²SCAN at 500 eV (PAW, Γ point, dipole correction) then relaxed it for up to 12 steps, towards 0.12 eV/Å. Atoms tagged 0 stayed where the potentials put them, and those tagged 2 moved as one body. The undoped stacks' and crystalline oxides' values were calculated beforehand in the DFT code, with the same PAW files. A threshold shift is the vacuum step of a blank, which is the same stack with a layer of HfO₂, less this stack's.", "check_against_measurements": "This method missed its check: for six elements, differences between mean shifts were 0.32 V off, where 0.25 was allowed and predicting no change gives 0.44. That supports a large change's direction, and not its size. The other quantities are unchecked. No measured shift was compared for Nb. No measured shift was compared for W.", "limits": "There is no silicon channel, gate metal or fixed charge, and the layer was put at the interface by hand. The potentials have no explicit long-range electrostatics. PET-MAD's energies favour large dipoles more than r²SCAN's do, so it probably exaggerates differences between layers. The slab's free faces can set its gap. The melt's height is fixed by an assumed volume for each oxide, which the added thickness mostly repeats.", "note": "This is one small glass. Its step scatters from glass to glass by 0.6 to 1.2 V, depending on the layer, so only the mean of many is a prediction. A state's shares are as the DFT code divides it among the atoms, and another division would give other shares.", "zero_of_the_shifts": "The blank only adds HfO₂ to HfO₂, which should shift nothing, yet its vacuum step lies 0.26 ± 0.05 V from that of the stack with no layer, for an unknown cause. So the zero of these shifts is unsure by about that much, and those from the blank were mostly more negative than the measured ones. This layer's mean shift is negative from the blank and positive from the stack with no layer, so the calculation doesn't show which way it moves a threshold.", "threshold_shift_of_all_cells_V": {"mean": -0.251, "standard_error": 0.067, "cells": 125, "mean_from_the_stack_with_no_layer": 0.015}, "r2SCAN": {"vacuum_step_hafnia_less_silica_eV": -0.976, "slab_gap_eV": 2.935, "highest_filled_state_shares": {"O": 0.95, "Si": 0.0, "Hf": 0.05, "Nb": 0.0, "W": 0.0}, "lowest_empty_state_shares": {"O": 0.36, "Si": 0.0, "Hf": 0.06, "Nb": 0.0, "W": 0.58}, "threshold_shift_V": 0.025, "largest_force_left_eV_per_angstrom": 0.117, "dopants": {"Nb": {"effective_coordination_number": 4.34, "oxygen_bond_angstrom": 1.905, "share_of_its_oxygens_on_Si": 0.16, "share_of_its_oxygens_on_Hf": 0.37}, "W": {"effective_coordination_number": 4.94, "oxygen_bond_angstrom": 1.864, "share_of_its_oxygens_on_Si": 0.0, "share_of_its_oxygens_on_Hf": 0.62}}, "Si_O_Si_bridges": 46, "oxygens_on_one_Si": 4, "O_O_bonds": 0}, "structure_from_the_learned_potentials": {"cell_angstrom": [10.5, 10.5, 30.0], "elements": "O O O O Si O O Si O O O Si O O Si O O Si O O O O O O O O O O Si O Si O Si O O Si O Si O O O O Si O Si O O Si O O Si Si Si O O Si O O O O O Si Si O Si Si O Si Si Si O O O O O O O O O O Hf Hf Hf Hf Hf O Hf O O Hf Hf O O O O O O O O Hf O O O Hf Hf O Hf O O Hf Hf O Hf O O Hf O O O O O O Hf O O Hf Hf Hf O O Hf Hf Hf O Hf O O O O O O O O O O O O O O Nb Nb O O Nb O O O W Nb O O O O O O O O O W O W O O W", "tags": "010000101011000010001100101101100111011101101010101010001111111000110110212121212221211122121222221122121221111222212111122112112111222211111221111111111111111111111111111111", "positions_angstrom": [[1.927, 1.31, 7.561], [6.831, 8.556, 11.593], [3.949, 4.829, 5.79], [0.362, 1.265, 5.44], [1.901, 1.433, 5.928], [4.692, 8.739, 5.306], [7.009, 5.961, 12.385], [2.369, 4.428, 5.92], [1.538, 1.777, 12.262], [0.579, 6.617, 7.364], [1.048, 6.6, 11.826], [5.43, 5.625, 12.696], [9.398, 4.539, 7.141], [5.057, 4.369, 7.99], [8.849, 8.543, 5.986], [2.846, 0.21, 5.414], [9.722, 7.667, 13.335], [0.757, 1.27, 8.677], [10.086, 7.746, 5.264], [2.122, 8.178, 5.785], [9.173, 10.211, 11.533], [9.133, 5.51, 11.378], [7.41, 8.107, 5.353], [7.438, 3.297, 8.366], [5.324, 2.775, 9.954], [5.612, 6.641, 6.599], [5.023, 8.029, 9.61], [1.004, 9.172, 12.002], [5.364, 5.053, 6.56], [0.631, 4.075, 11.804], [4.358, 3.057, 11.217], [6.166, 9.104, 7.424], [8.04, 3.655, 6.889], [2.904, 3.501, 10.713], [0.294, 5.27, 9.476], [8.649, 8.25, 9.121], [9.86, 1.13, 7.873], [0.038, 9.615, 10.802], [4.233, 1.552, 11.784], [0.75, 2.525, 9.686], [2.357, 2.89, 5.366], [7.823, 9.601, 9.473], [7.681, 5.894, 10.88], [6.804, 4.389, 6.078], [1.454, 2.901, 11.096], [1.598, 4.3, 7.375], [4.459, 9.516, 11.731], [5.981, 8.136, 6.116], [6.639, 0.617, 11.363], [1.528, 5.65, 5.165], [5.047, 0.378, 11.043], [9.491, 1.085, 6.286], [6.123, 3.846, 9.091], [8.904, 10.156, 5.834], [3.611, 9.394, 7.612], [0.962, 7.053, 5.846], [4.943, 4.173, 12.198], [10.047, 8.311, 9.945], [7.848, 6.971, 9.682], [0.84, 0.033, 9.737], [6.646, 4.907, 10.162], [7.646, 9.904, 11.069], [5.246, 8.191, 11.236], [8.875, 8.168, 7.56], [4.966, 9.235, 8.503], [0.256, 5.11, 7.879], [4.681, 6.857, 11.94], [0.199, 5.448, 11.084], [3.306, 9.262, 6.012], [0.811, 7.822, 12.899], [4.965, 0.095, 9.428], [8.444, 2.309, 6.066], [2.441, 6.599, 24.773], [2.398, 7.879, 20.88], [2.437, 1.35, 24.776], [5.886, 1.421, 14.398], [5.938, 9.039, 24.832], [1.036, 5.301, 19.21], [4.186, 1.389, 22.822], [9.775, 4.121, 17.119], [9.439, 5.228, 23.301], [4.189, 2.642, 24.406], [0.69, 7.891, 24.403], [5.594, 4.161, 18.491], [7.688, 7.892, 24.403], [6.979, 7.702, 14.557], [0.62, 6.813, 20.654], [9.439, 0.233, 21.192], [7.688, 1.392, 22.821], [0.689, 2.641, 24.404], [0.613, 1.485, 20.707], [2.439, 9.04, 24.835], [5.238, 5.583, 14.273], [0.69, 4.113, 23.015], [0.685, 1.391, 22.82], [2.439, 3.791, 24.833], [9.437, 6.596, 24.774], [7.686, 6.642, 22.819], [7.328, 8.296, 19.717], [2.616, 9.093, 15.598], [5.937, 6.598, 24.773], [9.439, 3.787, 24.827], [0.603, 8.202, 19.234], [2.441, 10.478, 23.306], [9.467, 9.37, 19.595], [5.938, 1.349, 24.776], [5.938, 5.228, 23.302], [9.372, 2.696, 20.617], [5.493, 2.81, 16.919], [7.772, 6.579, 20.662], [2.419, 9.329, 19.385], [7.688, 9.365, 23.016], [5.939, 10.478, 23.306], [9.439, 9.036, 24.827], [5.939, 3.79, 24.83], [7.522, 1.76, 20.666], [4.186, 6.639, 22.816], [7.666, 0.416, 19.202], [4.518, 8.269, 19.534], [4.193, 0.203, 19.075], [5.932, 5.834, 21.246], [4.188, 4.113, 23.016], [4.188, 7.89, 24.403], [7.739, 3.094, 18.664], [2.459, 2.83, 21.14], [7.689, 2.642, 24.404], [5.954, 9.574, 18.734], [4.213, 1.475, 20.614], [4.189, 9.363, 23.017], [2.413, 5.383, 21.218], [9.666, 4.151, 19.147], [4.134, 6.74, 20.713], [9.44, 10.478, 23.304], [0.692, 9.364, 23.017], [2.439, 5.228, 23.303], [7.688, 4.114, 23.014], [5.909, 0.371, 21.153], [9.436, 5.303, 21.076], [5.785, 2.846, 20.28], [9.424, 7.919, 21.052], [2.471, 0.263, 21.112], [9.439, 1.346, 24.776], [0.688, 6.639, 22.819], [2.388, 8.858, 17.469], [7.404, 5.931, 16.259], [3.593, 2.942, 18.878], [6.287, 7.964, 17.341], [3.944, 5.228, 19.37], [6.846, 5.745, 18.859], [5.47, 6.685, 15.817], [7.734, 1.571, 17.305], [4.85, 5.457, 17.006], [9.362, 1.005, 17.134], [8.546, 6.824, 14.55], [1.698, 7.914, 14.213], [1.522, 0.226, 14.854], [8.734, 8.808, 17.756], [8.015, 7.141, 17.611], [1.375, 1.875, 14.182], [9.237, 4.914, 14.374], [9.384, 7.216, 16.143], [0.9, 2.943, 19.19], [9.943, 2.094, 14.144], [4.242, 7.976, 15.415], [3.905, 0.167, 15.996], [0.678, 0.123, 19.284], [6.358, 0.263, 17.07], [9.143, 6.286, 18.835], [2.409, 4.041, 19.76], [3.329, 2.426, 14.673], [9.631, 3.498, 15.394], [1.033, 3.302, 15.474], [7.979, 2.784, 15.756], [4.719, 1.702, 15.603]]}, "structure_after_r2SCAN": {"cell_angstrom": [10.5, 10.5, 30.0], "elements": "O O O O Si O O Si O O O Si O O Si O O Si O O O O O O O O O O Si O Si O Si O O Si O Si O O O O Si O Si O O Si O O Si Si Si O O Si O O O O O Si Si O Si Si O Si Si Si O O O O O O O O O O Hf Hf Hf Hf Hf O Hf O O Hf Hf O O O O O O O O Hf O O O Hf Hf O Hf O O Hf Hf O Hf O O Hf O O O O O O Hf O O Hf Hf Hf O O Hf Hf Hf O Hf O O O O O O O O O O O O O O Nb Nb O O Nb O O O W Nb O O O O O O O O O W O W O O W", "tags": "010000101011000010001100101101100111011101101010101010001111111000110110212121212221211122121222221122121221111222212111122112112111222211111221111111111111111111111111111111", "positions_angstrom": [[1.927, 1.31, 7.561], [6.811, 8.513, 11.577], [3.949, 4.829, 5.79], [0.362, 1.265, 5.44], [1.901, 1.433, 5.928], [4.692, 8.739, 5.306], [6.979, 5.919, 12.39], [2.369, 4.428, 5.92], [1.5, 1.751, 12.297], [0.579, 6.617, 7.364], [0.777, 6.592, 11.826], [5.369, 5.561, 12.643], [9.398, 4.539, 7.141], [5.057, 4.369, 7.99], [8.849, 8.543, 5.986], [2.846, 0.21, 5.414], [9.348, 7.713, 13.146], [0.757, 1.27, 8.677], [10.086, 7.746, 5.264], [2.122, 8.178, 5.785], [9.143, 10.251, 11.469], [9.026, 5.176, 11.3], [7.41, 8.107, 5.353], [7.438, 3.297, 8.366], [5.345, 2.721, 9.924], [5.612, 6.641, 6.599], [5.022, 8.007, 9.579], [0.888, 9.144, 12.032], [5.364, 5.053, 6.56], [0.698, 4.066, 11.821], [4.345, 2.988, 11.164], [6.166, 9.104, 7.424], [8.04, 3.655, 6.889], [2.893, 3.409, 10.649], [0.28, 5.255, 9.471], [8.645, 8.237, 9.121], [9.86, 1.13, 7.873], [0.02, 9.642, 10.779], [4.2, 1.503, 11.763], [0.7, 2.512, 9.704], [2.357, 2.89, 5.366], [7.768, 9.555, 9.467], [7.65, 5.818, 10.863], [6.804, 4.389, 6.078], [1.448, 2.85, 11.106], [1.598, 4.3, 7.375], [4.432, 9.453, 11.722], [5.981, 8.136, 6.116], [6.605, 0.57, 11.392], [1.528, 5.65, 5.165], [5.023, 0.322, 11.062], [9.491, 1.085, 6.286], [6.108, 3.828, 9.08], [8.904, 10.156, 5.834], [3.611, 9.394, 7.612], [0.962, 7.053, 5.846], [4.926, 4.109, 12.133], [10.053, 8.353, 9.901], [7.927, 6.922, 9.716], [0.878, 0.037, 9.74], [6.527, 4.957, 10.128], [7.619, 9.877, 11.06], [5.233, 8.148, 11.205], [8.875, 8.168, 7.56], [4.966, 9.235, 8.503], [0.256, 5.11, 7.879], [4.662, 6.796, 11.865], [0.102, 5.352, 11.074], [3.306, 9.262, 6.012], [0.482, 7.804, 12.874], [4.955, 0.075, 9.44], [8.444, 2.309, 6.066], [2.03, 6.745, 24.666], [2.006, 7.989, 20.768], [2.026, 1.496, 24.669], [5.665, 1.491, 14.312], [5.528, 9.185, 24.725], [0.676, 5.385, 19.105], [3.775, 1.535, 22.715], [9.428, 4.201, 17.033], [9.029, 5.374, 23.195], [3.778, 2.788, 24.299], [0.28, 8.037, 24.296], [5.293, 4.14, 18.426], [7.277, 8.038, 24.296], [6.599, 7.712, 14.448], [0.224, 6.922, 20.526], [8.986, 0.363, 21.071], [7.278, 1.538, 22.714], [0.279, 2.787, 24.297], [0.21, 1.603, 20.604], [2.029, 9.185, 24.728], [5.092, 5.498, 14.2], [0.28, 4.259, 22.908], [0.274, 1.536, 22.713], [2.029, 3.936, 24.726], [9.027, 6.742, 24.667], [7.276, 6.787, 22.712], [6.829, 8.464, 19.776], [2.246, 9.043, 15.523], [5.527, 6.744, 24.667], [9.029, 3.933, 24.72], [0.208, 8.317, 19.119], [2.031, 10.624, 23.2], [9.054, 9.479, 19.486], [5.528, 1.495, 24.669], [5.528, 5.374, 23.196], [8.98, 2.81, 20.52], [5.241, 2.699, 16.93], [7.357, 6.716, 20.551], [2.02, 9.435, 19.304], [7.278, 9.51, 22.909], [5.528, 10.624, 23.199], [9.029, 9.182, 24.72], [5.529, 3.936, 24.723], [7.155, 1.801, 20.567], [3.776, 6.785, 22.71], [7.217, 0.472, 19.064], [4.093, 8.295, 19.337], [3.871, 0.261, 18.965], [5.533, 5.963, 21.126], [3.778, 4.258, 22.909], [3.778, 8.036, 24.297], [7.392, 3.111, 18.547], [2.071, 2.961, 21.07], [7.279, 2.788, 24.297], [5.567, 9.543, 18.575], [3.85, 1.552, 20.502], [3.778, 9.508, 22.91], [2.026, 5.502, 21.101], [9.288, 4.245, 19.055], [3.735, 6.823, 20.593], [9.03, 10.623, 23.197], [0.282, 9.51, 22.91], [2.029, 5.373, 23.196], [7.278, 4.26, 22.908], [5.516, 0.48, 21.088], [9.041, 5.436, 20.949], [5.44, 2.928, 20.229], [9.03, 8.033, 20.918], [2.088, 0.392, 20.99], [9.029, 1.491, 24.669], [0.277, 6.784, 22.712], [2.004, 8.995, 17.389], [7.131, 5.885, 16.084], [3.225, 2.971, 18.814], [5.962, 7.869, 17.223], [3.609, 5.263, 19.303], [6.61, 5.727, 18.757], [5.12, 6.599, 15.765], [7.411, 1.599, 17.208], [4.551, 5.327, 16.924], [9.04, 1.021, 17.148], [8.158, 6.843, 14.343], [1.236, 7.818, 14.262], [1.202, 0.235, 14.872], [8.268, 8.833, 17.683], [7.759, 7.11, 17.394], [1.191, 1.897, 14.213], [9.013, 4.973, 14.275], [9.03, 7.323, 15.942], [0.525, 3.027, 19.098], [9.756, 2.162, 14.06], [3.736, 7.692, 15.41], [3.775, -0.131, 15.633], [0.263, 0.223, 19.216], [5.994, 0.279, 16.869], [8.872, 6.41, 18.674], [2.047, 4.123, 19.669], [3.089, 2.299, 14.86], [9.384, 3.556, 15.308], [0.771, 3.359, 15.467], [7.749, 2.781, 15.652], [4.568, 1.494, 15.604]]}, "run_times": ["melt and quench of 2 cells with the learned potential PET-MAD, 64 runs (174 atoms): 2,181 to 5,642 s each on 4 vCPUs (AMD EPYC, Intel Xeon).", "r²SCAN relaxation, 128 runs (174 atoms): 111 to 949 s each on 16 vCPUs (AMD EPYC, Intel Xeon).", "HSE06 single point, 4 runs (174 atoms): 442 to 530 s each on 16 vCPUs (AMD EPYC)."]}